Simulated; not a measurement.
{"formula": "ErAgS2", "space_group": "I4_1md", "property": "orbital make-up of the electronic states", "method": {"name": "r²SCAN, with Löwdin's projections of the states", "program": "our DFT code", "known_error": "In our tests on 61 crystals, our DFT code and VASP agreed within 0.05 eV on a centre and 1 point on a share nine times in ten, but another choice of orbitals often changes a share by 10 to 60% of itself, and typically moves a centre by 0.1 eV, or by 0.3 for an early metal's d and 0.7 for a metal's p."}, "notes": ["Our DFT code projects the states on free atoms' orbitals, made orthogonal by Löwdin's method, and our own script averages over energy, so counts and shares are approximate.", "A shell's centre is the mean energy of the middle 80% of its filled states, over all its element's atoms, and its marks are the means around their 10% and 90% points. Its count includes its share of the bonds, so a formally empty shell has one too.", "Energies are from the valence-band top, and states are counted down to −12 eV, or −17 for Er 5d and S 3p. A shell may have gaps between its marks, so its centre is a mean and needn't be a level. Weight in a distant band can pull a mark far out, and the centre too.", "The shares of the highest filled and the lowest empty state are means over any states that are degenerate with them. Those within 0.3 eV can differ, since a flatter band nearby can outweigh that state.", "The d shell of Er is wide enough to take in part of the neighbours' states, so its weight in the filled states can be too high.", "The remaining notes are on the crystal's structure and ground state.", "A real form can lie above another if it is made at high pressure or temperature. DFT can also misrank two forms, as r²SCAN puts rutile above anatase, and hcp Co above bcc.", "Er is calculated as trivalent, with its 4f electrons held in the core, so their moment and levels are left out. Its PAW file is pslibrary's, regenerated with an added f projector that was set by agreement with VASP.", "r²SCAN puts Cu's and Ag's filled d levels too high, so such a compound's gap is typically 0.6 to 1.1 eV too narrow, and can close."], "caution": "Some of these results are doubtful; see the notes after them.", "values": {"filled_shells": {"Ag 4d": {"electrons_per_atom": 9.9, "centre_eV": -3.67, "lower_mark_eV": -4.8, "upper_mark_eV": -2.1}, "Er 5d": {"electrons_per_atom": 1.8, "centre_eV": null, "lower_mark_eV": null, "upper_mark_eV": -2.3}, "S 3p": {"electrons_per_atom": 4.8, "centre_eV": -3.42, "lower_mark_eV": -5.2, "upper_mark_eV": -1.4}}, "shares_within_0.3_eV_of_the_valence_band_top_percent": {"S 3p": 65, "Ag 4d": 29, "Er 5d": 3, "the rest": 3}, "shares_within_0.3_eV_of_the_conduction_band_bottom_percent": {"Er 5d": 8, "S 3p": 4, "the rest": 88}, "shares_of_the_highest_filled_state_percent": {"S 3p": 68, "Ag 4d": 28, "Er 5d": 2, "the rest": 2}, "shares_of_the_lowest_empty_state_percent": {"Er 5d": 6, "S 3p": 1, "the rest": 93}}, "structure": {"cell": {"a": 5.374, "c": 11.9}, "sites": [["Ag", "4a", 0, 0, 0], ["Er", "4a", 0, 0, 0.462], ["S", "4a", 0, 0, 0.2318], ["S", "4a", 0, 0, 0.6878]], "relaxed_in": "r²SCAN", "starting_structure": "a calculated one from the Materials Project"}, "ground_state": {"method": "r²SCAN", "program": "our DFT code", "energy_above_hull_meV_per_atom": 18, "magnetic_order_without_4f_moments": "none"}, "notes_on_the_results": {"notes": ["Part of Er 5d lies far down, among the s bands, which pull its lower mark down to −13.0 eV, and can pull its centre too, which comes out at −4.91 eV, so neither is given as a value.", "The rest of the states lies in shells that aren't named, such as most elements' outer s, or in no orbital, as between the atoms. At the conduction-band bottom it is so large that the named shells are a poor description. Most metals' empty p shells aren't projected on, so their neighbours' counts and shares take in part of that weight.", "The remaining notes are on the crystal's structure and ground state.", "The crystal lies 18 meV per atom above another structure of this formula, one built by analogy in space group Pnma."]}, "run_times": {"this_property": ["Our DFT code, r²SCAN single point with density of states (8 atoms, 5×5×5 k-mesh, 12×12×12 k-mesh for the density of states): 16 s on 16 vCPUs (AMD EPYC)."]}}